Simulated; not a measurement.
{"formula": "LiSi2BO6", "space_group": "P2_1", "property": "relaxed structure and formation energy", "method": {"name": "r²SCAN", "program": "dft", "known_error": "On oxides and halides in our tests, it missed measured formation enthalpies by 0.07 eV per atom and volumes by 1% on average. Its competing phases and elements may have used any of our builds. Put on one zero, their energies agreed within 0.13 meV per atom in nine of ten, but about one magnetic run in fifty ended in another state."}, "notes": ["A learned potential took the relaxation's first steps, and DFT finished it. No distortion of lower symmetry was looked for, except any that an order of spins or orbitals brings, so the crystal may be unstable against one.", "The hull is built from a list of measured and predicted phases of these elements, in the same method. Most of those were relaxed by a learned potential and then loosely by DFT, which in a few left the potential's cell as it was.", "A label such as Li1 counts that element's sites, in the structure's order.", "The formation energy is relative to bcc Li, diamond Si, α-rhombohedral B and O₂ molecules.", "Our list of phases has no other structure of this formula, so none was compared.", "The gap in r²SCAN is typically 20 to 30% too narrow, by our tests."], "structure": {"cell": {"a": 5.013, "b": 13.117, "c": 13.343, "beta": 90.03}, "sites": [["Li", "2a", 0.0875, 0, 0.0269], ["Li", "2a", 0.1622, 0.2813, 0.2271], ["Li", "2a", 0.3509, 0.787, 0.2914], ["Li", "2a", 0.3976, 0.5128, 0.4612], ["Si", "2a", 0.0017, 0.0744, 0.7314], ["Si", "2a", 0.065, 0.485, 0.6666], ["Si", "2a", 0.1687, 0.7147, 0.9768], ["Si", "2a", 0.2379, 0.2194, 0.518], ["Si", "2a", 0.2696, 0.8072, 0.5825], ["Si", "2a", 0.3216, 0.3038, 0.9168], ["Si", "2a", 0.4237, 0.0725, 0.228], ["Si", "2a", 0.4926, 0.4846, 0.1675], ["B", "2a", 0.1017, 0.01, 0.5376], ["B", "2a", 0.1491, 0.2822, 0.7132], ["B", "2a", 0.3362, 0.779, 0.7885], ["B", "2a", 0.4138, 0.5097, 0.9617], ["O", "2a", 0.0255, 0.8722, 0.2967], ["O", "2a", 0.0381, 0.6968, 0.2755], ["O", "2a", 0.0693, 0.7455, 0.509], ["O", "2a", 0.0823, 0.495, 0.5461], ["O", "2a", 0.077, 0.5223, 0.3752], ["O", "2a", 0.1139, 0.224, 0.9658], ["O", "2a", 0.1399, 0.0667, 0.2856], ["O", "2a", 0.1376, 0.7695, 0.8682], ["O", "2a", 0.1739, 0.7911, 0.697], ["O", "2a", 0.194, 0.5292, 0.1833], ["O", "2a", 0.2228, 0.5943, 0.9644], ["O", "2a", 0.2405, 0.4186, 0.9505], ["O", "2a", 0.2805, 0.0976, 0.5238], ["O", "2a", 0.2886, 0.9253, 0.5499], ["O", "2a", 0.3064, 0.0471, 0.76], ["O", "2a", 0.323, 0.2711, 0.624], ["O", "2a", 0.3365, 0.2911, 0.7964], ["O", "2a", 0.3616, 0.5112, 0.7055], ["O", "2a", 0.3903, 0.0185, 0.1194], ["O", "2a", 0.3846, 0.7753, 0.0432], ["O", "2a", 0.4201, 0.0025, 0.9477], ["O", "2a", 0.4304, 0.2629, 0.4306], ["O", "2a", 0.48, 0.3657, 0.1983], ["O", "2a", 0.4816, 0.1921, 0.2162]], "relaxed_in": "r²SCAN", "before_relaxation": {"source": "a measured one from the Crystallography Open Database", "space_group": "P2_1", "cell": {"a": 5.045, "b": 13.169, "c": 13.393, "beta": 90.07}, "sites": [["Li", "2a", 0.089, 0, 0.0275], ["Li", "2a", 0.166, 0.2833, 0.2312], ["Li", "2a", 0.347, 0.7893, 0.2899], ["Li", "2a", 0.393, 0.5167, 0.4599], ["Si", "2a", 0.001, 0.0781, 0.7313], ["Si", "2a", 0.0642, 0.489, 0.6669], ["Si", "2a", 0.1722, 0.7184, 0.9774], ["Si", "2a", 0.2418, 0.2233, 0.5183], ["Si", "2a", 0.2662, 0.8109, 0.582], ["Si", "2a", 0.3182, 0.3075, 0.918], ["Si", "2a", 0.426, 0.0764, 0.2278], ["Si", "2a", 0.4937, 0.4888, 0.1677], ["B", "2a", 0.101, 0.0128, 0.5365], ["B", "2a", 0.152, 0.2846, 0.712], ["B", "2a", 0.337, 0.7826, 0.7889], ["B", "2a", 0.416, 0.5126, 0.9628], ["O", "2a", 0.0252, 0.8794, 0.2934], ["O", "2a", 0.0379, 0.7035, 0.2755], ["O", "2a", 0.0665, 0.751, 0.5097], ["O", "2a", 0.0808, 0.5003, 0.5455], ["O", "2a", 0.0835, 0.5299, 0.3761], ["O", "2a", 0.107, 0.2301, 0.9651], ["O", "2a", 0.1432, 0.0723, 0.2852], ["O", "2a", 0.1442, 0.7767, 0.8674], ["O", "2a", 0.1729, 0.7954, 0.6954], ["O", "2a", 0.1943, 0.5352, 0.1842], ["O", "2a", 0.2209, 0.6019, 0.9644], ["O", "2a", 0.2408, 0.4245, 0.9484], ["O", "2a", 0.2811, 0.1051, 0.5245], ["O", "2a", 0.2864, 0.9304, 0.5527], ["O", "2a", 0.3014, 0.0525, 0.761], ["O", "2a", 0.3183, 0.2788, 0.6246], ["O", "2a", 0.3381, 0.2955, 0.7988], ["O", "2a", 0.3592, 0.5183, 0.7076], ["O", "2a", 0.3865, 0.0259, 0.1202], ["O", "2a", 0.3912, 0.7793, 0.0429], ["O", "2a", 0.423, 0.007, 0.9479], ["O", "2a", 0.4337, 0.2679, 0.4313], ["O", "2a", 0.4782, 0.3731, 0.202], ["O", "2a", 0.4806, 0.1983, 0.2165]]}}, "values": {"formation_energy_eV_per_atom": -2.846, "energy_above_hull_meV_per_atom": 1, "cohesive_energy_eV_per_atom": 6.26, "band_gap_eV": 6.4, "gap_is_direct": true, "least_direct_gap_eV": 6.4, "density_g_per_cm3": 2.57, "volume_Å3_per_atom": 10.97, "magnetic_order": "none", "dimensions_of_bonding": 3, "is_polar": true, "nearest_neighbours_Å": {"B–O": 1.46, "Si–O": 1.6, "Li–O": 1.95}, "neighbours": {"Li1, Li2, Li3 and Li4": "4 O at 1.95 to 2.00 Å [LiO₄, with angles of 71 to 142°]", "Si1, Si2, Si3, Si4, Si5, Si6, Si7 and Si8": "4 O at 1.60 to 1.63 Å [SiO₄ tetrahedron, angles 105 to 115°]", "B1, B2, B3 and B4": "4 O at 1.46 to 1.48 Å", "O1, O2, O4, O5, O8, O9, O11, O12, O13, O14, O16, O17, O19, O21, O23 and O24": "1 B at 1.46 to 1.48 Å, 1 Si at 1.60 to 1.63 Å (B–O–Si 126 to 152°) and 1 Li at 1.95 to 2.00 Å", "O3, O6, O7, O10, O15, O18, O20 and O22": "2 Si at 1.61 to 1.62 Å (139 to 156° apart)"}, "shortest_distances_of_other_pairs_Å": {"Li–Si": 3.04, "Si–Si": 3.04}, "lowest_mixture_of_other_formulas": [{"formula": "LiSiBO4", "space_group": "I-4", "share_of_atoms": 0.7, "formation_energy_eV_per_atom": -2.773, "structure_is_from": "the Materials Project"}, {"formula": "SiO2", "space_group": "P3_221", "share_of_atoms": 0.3, "formation_energy_eV_per_atom": -3.021, "structure_is_from": "the Materials Project"}], "energy_above_that_mixture_meV_per_atom": 1}, "measured": ["Measured at an unlisted temperature: a = 5.045 Å, b = 13.169 Å, c = 13.393 Å and β = 90.07° (Parise and Gier, International Journal of Inorganic Materials, 2000; COD 1511474). The relaxed volume is 1.4% smaller. In the measured cell, the relaxed fractional coordinates put every atom within 0.07 Å of its measured place.", "Measured: volume 11.12 Å³/atom (diffraction)."], "notes_on_the_results": {"notes": ["Through its 4 O, each Li shares edges with 2 B, and corners with 4 Si. Through its 4 O, each Si shares corners with 2 Li, 2 Si (Si–O–Si 139 to 156°) and 2 B. Through its 4 O, each B shares edges with 2 Li, and corners with 4 Si.", "The relaxed crystal is itself among the listed phases, one from the Materials Project, and the Materials Project or the COD lists a sample in its space group.", "No moments survive from a start with parallel spins.", "The band gap is direct, at Γ. The valence bands are as high at a point near k = (0.1, 0.06, −0.39), to within 0.01 eV. Here k is in the reciprocal axes of the conventional cell."]}, "run_times": {"relaxation_and_ground_state": ["The learned potential PET-MAD, first guess at the structure, which DFT may not use (80 atoms): 57 s on 4 vCPUs (AMD EPYC).", "r²SCAN single point, 2 runs (80 atoms): 32 s (40 k-points) and 42 s (12 k-points, spin-polarised) on 16 vCPUs.", "r²SCAN relaxation (80 atoms, 12 k-points, 4 steps): 25 s on 16 vCPUs (AMD EPYC).", "r²SCAN single point with band energies, 3 runs (80 atoms, 12 k-points): from 32 s (bands at 12 k-points) to 77 s (bands at 69 k-points) on 16 vCPUs (AMD EPYC), summing to 2.6 min.", "Together these used 72 vCPU-minutes."]}}